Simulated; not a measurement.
{"reaction": "Mo(NtBu)2(NMe2)2 → Mo(NtBu)2H(NMe2) + MeN=CH2", "what": "β-Hydride elimination from NMe2 in bis(tert-butylimido)bis(dimethylamido)molybdenum, in the gas", "ligands": {"NtBu": "tert-butylimido", "NMe2": "dimethylamido"}, "about": "Each species is calculated as one uncharged molecule in vacuum, in its lowest form found, whatever its form in a real solid, liquid or vapour. Molecules are chosen to fill series, and some have never been made.", "series": ["β-Hydride elimination from X in Mo(NtBu)2X2, in the gas"], "method": {"program": "The DFT code, in Gaussian basis sets, with all electrons and scalar relativity (X2C).", "structures": "Shapes, conformers and spins were searched with the learned potential OrbMol-v2. The lowest few of each spin were then relaxed in PBE0-D3(BJ), which also gave the harmonic vibrations. That used x2c-TZVPPall on C and H, and the energies' basis on other atoms.", "energies": "Single points on those structures, each with a search for lower electronic states, in x2c-TZVPPall (quadruple zeta from K on) with added diffuse functions, and with no counterpoise correction. Open shells are unrestricted, and so is a singlet where that lowers it. Each species has the spin that is lowest in ωB97M-V, which is the main method. ωB97M(2) is a double hybrid.", "thermal_terms": "An ideal gas at 1 bar, of rigid rotors with PBE0-D3(BJ)'s unscaled harmonic vibrations. The entropy of modes under about 100 cm⁻¹ is damped by Grimme's formula. Only one conformer counts, so entropies and free energies of floppy molecules are rough. All the methods share these terms, and the spin–orbit shift.", "charges_and_bond_orders": "Intrinsic charges and spin populations come from the DFT code's own form of intrinsic atomic orbitals, and bond orders are Wiberg–Mayer indices in similar orbitals.", "spin_orbit_coupling": "Its shift is that of self-consistent two-component PBE0, in a triple-zeta basis with spin–orbit core potentials on heavy atoms. A light degenerate radical has its first-order lowering instead, and a free F, Cl or Br atom has its hydride's shift plus that lowering (an atom's from the DFT code's built-in PBE atom)."}, "check_against_measurements": "This kind of step is unchecked, as the check had no such case. On 16 measured enthalpies of reductive elimination (of H2, CH4, SiH4 or a halogen, mostly from groups 13 and 14), ωB97M-V is off by a mean of 11 kJ/mol (3.7%), and passes the marks that were set beforehand.", "check_of_the_search": "Of 139 random reactions that were searched again, with 2.5 times the effort and other random starts, 0 of 263 species and 2 of 32 saddles came out over 4 kJ/mol lower. The largest fall in a barrier was 41 kJ/mol (13%). The reaction enthalpies moved by a mean of 0.1 kJ/mol (0.04%). That leaves out 1 whose repeat hadn't ended.", "products_less_reactants": {"enthalpy_at_298_K_kJ_per_mol": {"ωB97M-V": 141.8, "PBE0-D3(BJ)": 162.0, "r²SCAN-D4": 158.3, "ωB97M(2)": 149.7}, "agreement": "The 4 values agree on its sign. They span 20 kJ/mol, or 14% of ωB97M-V's.", "its_parts_kJ_per_mol": {"ωB97M-V electronic energy": 157.8, "spin–orbit shift": 0.0, "PBE0-D3(BJ) zero-point energy": -15.3, "heating to 298 K": -0.7}, "PBE0-D3(BJ)_entropy_at_298_K_J_per_mol_K": 174, "ωB97M-V_Gibbs_energy_at_1_bar_kJ_per_mol": {"298 K": 90, "500 K": 52, "700 K": 15}, "D3(BJ)_dispersion's_part_of_PBE0's_value_kJ_per_mol": 21.5}, "barrier": {"path": "One step, in the reactant's spin, in which a hydrogen moves from the ligand's β carbon to the centre, through a four-membered ring. No other mechanism was searched, and one may be faster.", "search": "It's the lowest found in 48 tries with the learned potential OrbMol-v2, refined in PBE0-D3(BJ). Only the potential's own saddle, which lies close by, was followed downhill to both sides.", "check_against_measurements": "This reaction counts as unchecked, as the check had too few cases like it. A check on 9 measured activation energies (of β-hydride elimination from alkyls of B, Al and Ga, and of the decay of SiH4, Si2H6 and GeH4) missed its marks, as only 5 gave a saddle in PBE0. With ωB97M-V added for such saddles, 9 of the same cases give one, and ωB97M-V is off by a mean of 10 kJ/mol (6.3%), and most on Si2H6, whose saddle lies under its products. Its changes between like molecules are 83% off, and too few are clear for a verdict.", "from_the_separate_reactants_to_the_saddle_without_tunnelling": {"enthalpy_at_298_K_kJ_per_mol": {"ωB97M-V": 182.9, "PBE0-D3(BJ)": 190.8, "r²SCAN-D4": 184.5, "ωB97M(2)": 179.9}, "agreement": "The 4 values agree on its sign. They span 11 kJ/mol, or 6% of ωB97M-V's.", "its_parts_kJ_per_mol": {"ωB97M-V electronic energy": 197.2, "spin–orbit shift": 0.0, "PBE0-D3(BJ) zero-point energy": -11.5, "heating to 298 K": -2.8}, "PBE0-D3(BJ)_entropy_at_298_K_J_per_mol_K": -16, "ωB97M-V_Gibbs_energy_at_1_bar_kJ_per_mol": {"298 K": 188, "500 K": 190, "700 K": 192}, "D3(BJ)_dispersion's_part_of_PBE0's_value_kJ_per_mol": -4.9}, "saddle_in_PBE0-D3(BJ)": {"imaginary_wavenumber_cm⁻¹": 226, "breaking": [{"bond": "C–H", "length_Å": 1.799, "order": 0.23}, {"bond": "Mo–N", "length_Å": 2.424, "order": 0.25}], "forming": [{"bond": "Mo–H", "length_Å": 1.792, "order": 0.49}], "moving_hydrogen's_intrinsic_charge_e": -0.2, "centre's_intrinsic_charge_e": 1.27, "atoms_Å": "Mo 0.000 0.000 0.000; C 2.631 0.902 3.013; C 1.302 1.394 2.442; C 1.437 2.835 1.957; C 0.205 1.294 3.502; N 0.943 0.534 1.352; H 3.413 0.952 2.254; H 2.540 -0.133 3.345; H 2.934 1.519 3.862; H 0.488 3.185 1.551; H 1.729 3.493 2.778; H 2.191 2.901 1.171; H 0.097 0.262 3.839; H -0.750 1.621 3.087; H 0.448 1.922 4.362; C -2.537 2.961 0.410; C -1.834 2.418 -0.834; C -2.864 2.050 -1.903; C -0.858 3.454 -1.390; N -1.092 1.251 -0.470; H -3.205 2.207 0.829; H -1.807 3.233 1.173; H -3.125 3.846 0.158; H -2.365 1.633 -2.779; H -3.566 1.308 -1.521; H -3.429 2.933 -2.210; H -0.112 3.719 -0.640; H -1.396 4.357 -1.685; H -0.339 3.053 -2.261; C 0.432 -2.889 -1.504; N 1.198 -2.003 -0.655; C 1.973 -1.150 -1.247; H 0.775 -3.915 -1.348; H -0.622 -2.844 -1.219; H 0.529 -2.648 -2.571; H 2.705 -0.609 -0.656; H 1.034 0.375 -1.414; H 2.125 -1.147 -2.331; C -0.919 -2.447 1.501; N -1.317 -1.407 0.581; C -2.729 -1.136 0.715; H 0.141 -2.669 1.401; H -1.486 -3.371 1.316; H -1.111 -2.156 2.546; H -3.062 -0.432 -0.043; H -2.986 -0.725 1.705; H -3.307 -2.064 0.596"}}, "rates": {"method": "Transition-state theory for this one path, with no tunnelling or recrossing. It's capped where the step or its reverse would outrun the collisions of hard spheres 5 Å across. It's the forward rate alone, in the high-pressure limit, so a small molecule at a reactor's pressure can be far slower, and a surface far faster. The rates aren't checked against measurements, and an error of 10 kJ/mol changes one 8-fold at 300 °C. The methods share their entropies, whose error can be tenfold too, and isn't in the spread.", "200 °C": {"log10_of_the_rate_per_s": {"ωB97M-V": -7.9, "PBE0-D3(BJ)": -8.8, "r²SCAN-D4": -8.1, "ωB97M(2)": -7.6}, "spread_across_methods_in_powers_of_ten": 1.2, "in_ωB97M-V": {"set_by": "the saddle", "ΔH_kJ_per_mol": 182, "log10_of_the_prefactor_of_exp(−ΔH/RT)_per_s": 12.2}}, "300 °C": {"log10_of_the_rate_per_s": {"ωB97M-V": -4.3, "PBE0-D3(BJ)": -5.0, "r²SCAN-D4": -4.4, "ωB97M(2)": -4.0}, "spread_across_methods_in_powers_of_ten": 1.0, "in_ωB97M-V": {"set_by": "the saddle", "ΔH_kJ_per_mol": 182, "log10_of_the_prefactor_of_exp(−ΔH/RT)_per_s": 12.3}}, "400 °C": {"log10_of_the_rate_per_s": {"ωB97M-V": -1.7, "PBE0-D3(BJ)": -2.3, "r²SCAN-D4": -1.8, "ωB97M(2)": -1.5}, "spread_across_methods_in_powers_of_ten": 0.8, "in_ωB97M-V": {"set_by": "the saddle", "ΔH_kJ_per_mol": 182, "log10_of_the_prefactor_of_exp(−ΔH/RT)_per_s": 12.4}}}, "species": [{"species": "Mo(NtBu)2(NMe2)2", "name": "bis(tert-butylimido)bis(dimethylamido)molybdenum", "formula": "C12H30MoN4", "spin": "singlet", "starts_relaxed": {"by the learned potential": 48, "by DFT, until clearly higher": 2}, "in_PBE0-D3(BJ)": {"bonds_to_the_centre": [{"ligand": "NtBu", "count": 2, "distances_Å": {"Mo–N": 1.74}, "bond_order": 1.79, "relaxed_force_constant_N_per_m": 644, "ligand's_intrinsic_charge_e": -0.41}, {"ligand": "NMe2", "count": 2, "distances_Å": {"Mo–N": 1.96}, "bond_order": 0.86, "relaxed_force_constant_N_per_m": 337, "ligand's_intrinsic_charge_e": -0.29}], "angles_degrees": {"N–Mo–N": [107, 113, 115]}, "centre's_charge_e": {"intrinsic": 1.4, "Bader": 2.31}, "dipole_moment_D": 0.23, "highest_filled_level_eV": -5.5, "orbital_gap_eV": 5.1, "zero_point_energy_kJ_per_mol": 1093.5, "entropy_at_298_K_J_per_mol_K": 685, "strongest_harmonic_infrared_bands_[cm⁻¹,km/mol]": [[1004, 252], [1273, 448], [2972, 558], [3009, 179], [3136, 180]], "atoms_Å": "Mo 0.000 0.000 0.000; C 0.527 2.240 3.073; C 1.573 1.736 2.079; C 2.737 1.087 2.828; C 2.086 2.891 1.222; N 0.970 0.745 1.237; H 0.146 1.413 3.674; H -0.312 2.692 2.543; H 0.962 2.986 3.743; H 3.481 0.713 2.123; H 3.219 1.808 3.491; H 2.381 0.248 3.429; H 1.261 3.358 0.683; H 2.809 2.527 0.490; H 2.569 3.648 1.844; C -0.408 3.009 -2.354; C -1.477 2.312 -1.512; C -1.924 3.222 -0.370; C -2.676 1.948 -2.387; N -0.927 1.102 -0.976; H 0.456 3.258 -1.737; H -0.074 2.354 -3.160; H -0.803 3.928 -2.793; H -2.662 2.714 0.252; H -1.072 3.486 0.259; H -2.367 4.141 -0.759; H -2.369 1.283 -3.195; H -3.120 2.845 -2.825; H -3.438 1.440 -1.794; C 0.950 -1.197 -2.595; N 1.220 -0.955 -1.200; C 2.496 -1.487 -0.791; H 0.898 -2.273 -2.811; H 0.004 -0.746 -2.888; H 1.744 -0.775 -3.228; H 2.531 -2.579 -0.912; H 2.694 -1.256 0.254; H 3.311 -1.065 -1.398; C -1.012 -1.836 2.160; N -1.269 -1.196 0.895; C -2.569 -1.529 0.369; H -0.045 -1.533 2.557; H -1.013 -2.931 2.062; H -1.785 -1.574 2.898; H -2.755 -1.002 -0.565; H -3.363 -1.260 1.081; H -2.658 -2.608 0.176"}}, {"species": "Mo(NtBu)2H(NMe2)", "name": "bis(tert-butylimido)(dimethylamido)hydridomolybdenum", "formula": "C10H25MoN3", "spin": "singlet", "starts_relaxed": {"by the learned potential": 48, "by DFT, until clearly higher": 2}, "in_PBE0-D3(BJ)": {"bonds_to_the_centre": [{"ligand": "NtBu", "count": 2, "distances_Å": {"Mo–N": 1.734}, "bond_order": 1.84, "relaxed_force_constant_N_per_m": 663, "ligand's_intrinsic_charge_e": -0.38}, {"ligand": "H", "count": 1, "distances_Å": {"Mo–H": 1.716}, "bond_order": 0.78, "relaxed_force_constant_N_per_m": 200, "ligand's_intrinsic_charge_e": -0.25}, {"ligand": "NMe2", "count": 1, "distances_Å": {"Mo–N": 1.945}, "bond_order": 0.94, "relaxed_force_constant_N_per_m": 347, "ligand's_intrinsic_charge_e": -0.23}], "angles_degrees": {"H–Mo–N": [102, 110], "N–Mo–N": [113, 115]}, "centre's_charge_e": {"intrinsic": 1.23, "Bader": 2.12}, "dipole_moment_D": 2.14, "highest_filled_level_eV": -6.56, "orbital_gap_eV": 5.51, "zero_point_energy_kJ_per_mol": 899.0, "entropy_at_298_K_J_per_mol_K": 599, "strongest_harmonic_infrared_bands_[cm⁻¹,km/mol]": [[1273, 400], [1888, 148], [2994, 199], [3044, 149], [3135, 180]], "atoms_Å": "Mo 0.000 0.000 0.000; C 3.783 1.027 -1.111; C 2.868 -0.191 -1.239; C 2.676 -0.550 -2.711; C 3.463 -1.374 -0.480; N 1.591 0.140 -0.674; H 3.917 1.292 -0.060; H 4.764 0.818 -1.543; H 3.349 1.882 -1.629; H 2.017 -1.415 -2.807; H 2.223 0.284 -3.248; H 3.636 -0.786 -3.175; H 3.568 -1.133 0.579; H 2.816 -2.247 -0.570; H 4.447 -1.628 -0.879; C 0.217 -3.637 1.171; C -0.670 -3.053 0.072; C -0.194 -3.525 -1.299; C -2.123 -3.469 0.295; N -0.599 -1.621 0.144; H 1.253 -3.329 1.027; H 0.171 -4.728 1.156; H -0.112 -3.288 2.151; H -0.265 -4.612 -1.379; H 0.843 -3.231 -1.463; H -0.804 -3.077 -2.085; H -2.222 -4.555 0.247; H -2.764 -3.026 -0.469; H -2.470 -3.130 1.272; H -0.977 0.629 -1.263; C -1.157 0.695 2.677; N -0.241 1.053 1.617; C 0.632 2.141 2.000; H -1.805 1.545 2.926; H -0.615 0.413 3.589; H -1.788 -0.139 2.374; H 0.045 3.041 2.225; H 1.208 1.887 2.899; H 1.327 2.378 1.196"}}, {"species": "MeN=CH2", "name": "N-methylmethanimine", "formula": "C2H5N", "smiles": "C=NC", "spin": "singlet"}], "run_times": ["search over shapes, conformers and spins, with the learned potential OrbMol-v2, 3 runs (8 to 47 atoms): 23 to 820 s each on 4 vCPUs (AMD EPYC).", "PBE0-D3(BJ) relaxations and vibrations, in the DFT code, 2 runs (39 to 47 atoms): 554 to 870 s each on 16 vCPUs (AMD EPYC).", "single points in four functionals, with PBE0's charges and bond orders, in the DFT code, 3 runs (39 to 47 atoms): 231 to 325 s each on 16 vCPUs (AMD EPYC).", "PBE0-D3(BJ) relaxations and vibrations, in the DFT code (8 atoms): 34 s on 4 vCPUs (AMD EPYC).", "single points in four functionals, with PBE0's charges and bond orders, in the DFT code (8 atoms): 23 s on 4 vCPUs (AMD EPYC).", "PBE0 single points without and with spin–orbit coupling, in the DFT code, 3 runs (39 to 47 atoms): 31 to 32 s each on 16 vCPUs (AMD EPYC).", "PBE0 single points without and with spin–orbit coupling, in the DFT code (8 atoms): 4 s on 4 vCPUs (AMD EPYC).", "search for the saddle point, with the learned potential OrbMol-v2 (47 atoms): 2,951 s on 4 vCPUs (AMD EPYC).", "PBE0-D3(BJ) saddle search and vibrations, in the DFT code (47 atoms): 445 s on 16 vCPUs (AMD EPYC)."]}